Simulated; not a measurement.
{"film": "amorphous In–Ga–Zn oxide (In:Ga:Zn = 1:1:2)", "defect": "one H in an oxygen vacancy", "series": "Single H atoms in oxygen vacancies in amorphous In–Ga–Zn oxide (In:Ga:Zn = 1:1:2), from site to site", "method": "Plane-wave PAW DFT in our DFT code, at the one k-point (¼, ¼, ¼) and at the film's own fixed lattice. r²SCAN found the structures, with the middle of a smooth cutoff at 330 eV in the searches and then at 540 eV. HSE06, DD-PBE0 and HISS are single points at those structures, at 510 eV. DD-PBE0 has 1/ε∞ = 0.28 of exact exchange, by the film's calculated ε∞, and HISS is a double range-separated hybrid. An even number of electrons was relaxed without spin, and then tested for a lower magnetic state in r²SCAN, but in the hybrids only at saddles with a narrow gap. \"HSE06, relaxed\" is no single point, but has each structure converged again in HSE06. At each charge DFT relaxed starting structures about the site, and for a full shell that stayed there a learned potential proposed more. The lowest form at the site was taken, which needn't be the lowest in the cell. Where hops were searched, it then settled, step by step, into any lower minimum that it reaches with its electrons kept, either over less than 0.2 eV or, if that minimum is no hop away, by a way no higher than its lowest hop. Values are for the settled form unless they say otherwise. Only forms with the H on metal were searched, and a hydroxyl beside trapped electrons may lie lower. Further electrons count as the defect's if a metal within 4.2 Å of the H has a good share of them, so their trap may be a new bond beside it. Some starts at −1 moved metals or an O by 1 to 3 Å to make room for one, and how fast such a form arises is unknown. The learned potential followed up only the first round of those starts, and only where that gave a new or lower form. A formation energy has the Fermi level at the conduction edge, counts O from ½O₂ and H from ½H₂ at rest, and has Kumagai and Oba's correction for a charge's images. A level (q/q′) is the Fermi level at which those charges tie. Levels are counted from the same method's conduction edge in the perfect cell, with its atoms at rest, so a negative one is in the gap and a positive one in the band. That edge is at Γ, from a 2×2×2 mesh. Electrons that spread over more than a quarter of the atoms are the band's, and give no value. Atoms' shares and charges, lengths and harmonic wavenumbers are r²SCAN's. A free energy adds the ideal gas and three modes for each atom that comes or goes, and no other change in the film's vibrations or edges. To see whether the glass itself had relaxed, each full shell's form was undone, with any missing O put back in the best of up to 25 holes. A form one hop away wasn't, and may include such a gain. It's the end of one of the lowest few hops, and others may end lower. In, Ga and Zn count as bonded to O within 2.65, 2.35 and 2.5 Å, and to H within 2.45, 2.2 and 2.25. A bond to O is broken or made if it passes that by 0.15 Å on both sides. Coordinates are in Å from the O, the vacant site, the H or the middle of two H.", "film's_making": "The film is modelled by 8 cubic, periodic and stoichiometric cells of 162 atoms, with no surface and no hydrogen of their own. A learned potential cooled each from a melt, at 30 K/ps from 1,900 to 700 K, at no pressure. Most compositions were cooled more slowly, but those like this one then tend to crystallise. r²SCAN relaxed the cells to zero pressure, though a cube keeps a shear stress of about 1 GPa, and aged them: it put a vacancy (neutral, and +2) or a proton at each O, or a hydride beside each metal atom, relaxed, undid that and relaxed again, and kept any form that was over 0.04 eV lower with no O–O or metal–metal bond. A wider search can still find lower ones. A sputtered or ALD film isn't made so, and its structure may differ.", "known_errors": "At 34 sites r²SCAN's search was repeated with twice the effort and another seed. Of their 60 forms, 49 kept their energy within 0.05 eV. Seven came out lower, by up to 0.4 eV (about 30% of r²SCAN's gap), and four higher, by up to 0.75. Forms in five compositions were relaxed again in cells eight times as large, in r²SCAN at the lower cutoff and with no new search. Some bare vacancies then gave their electrons to the band, and fell by 0.4 to 1.5 eV (30% of r²SCAN's gap or more), so the small cell can hold forms that a film wouldn't. They were all three neutral ones whose filled level lay within 0.3 eV of the conduction edge, three of 13 from there to 0.7, and seven of nine at +1 within 0.6, but none of 13 deeper forms. With electrons kept at the defect, 39 levels moved by 0.05 eV (root mean square; 4% of that gap), and 81 formation energies by 0.06, but 20 others, in which more than five atoms move over 0.5 Å, by 0.18 (15%). At the same structures, 16 r²SCAN levels differed in VASP by 0.04 eV, and 40 formation energies by 0.07 (root mean squares; 3 and 5% of the gap). From each method's conduction edge, 29 levels lay on average 0.57 eV higher in r²SCAN than in the RPA with G₀W₀'s edge, and 0.40 higher in HSE06 (19 and 14% of G₀W₀'s gap). DD-PBE0's and HISS's differed from the RPA's by 2 and 5% of it (root mean squares), though their gaps are 17% wider. Those tests were made before starts that rearrange the film were added at −1. With about twice the starts, that form's energy then stayed within 0.05 eV at 11 of 16 sites, fell at two, by up to 0.7 eV (about half of r²SCAN's gap), and rose at three, by up to 0.5. In cells eight times as large, 20 forms with two electrons trapped beside one H were relaxed again too. Five of the nine whose filled level lay over r²SCAN's conduction edge or within 0.3 eV of it gave them to the band, but none of 11 deeper ones. With their electrons kept, their levels moved by 0.05 eV (root mean square; 3% of r²SCAN's gap). ", "lab_check": "We found no measured thermodynamic level or formation energy of this defect in an amorphous film, so those and their trends with composition are unchecked. In crystalline ZnO, r²SCAN makes H on an O site a shallow donor, as is observed. Five of hydrogen's harmonic wavenumbers in crystalline ZnO and In₂O₃ were 5.3% from measured ones in r²SCAN (root mean square, with the stretches' anharmonicity taken out), which just misses our bar of 5%. This defect's two were 8% low and 5% high. HSE06's gap of amorphous InGaZnO₄ is 21% under measured ones, and DD-PBE0's and HISS's are 8 to 9% over.", "cell": {"atoms": "In18 Ga18 Zn36 O90", "side_Å": 12.8, "film's_density_g/cm³": 5.67}, "site": "cell 6, site 116 (InZn3), an O that was chosen at random, apart from its cell's others", "that_O_in_the_perfect_film": {"its_metals_(and_how_many_O_each_has)": "Zn at 1.93 Å (4 O), Zn at 2.01 Å (5 O), In at 2.08 Å (5 O), Zn at 2.11 Å (4 O)", "Bader_charge_e": -1.27, "electron's_potential_energy_over_the_mean_at_O_eV": 0.13, "atoms_within_3.5_Å_xyz": "O 0.00 0.00 0.00; Zn 1.20 -1.05 1.09; Zn 0.71 1.53 -1.10; In -1.51 -1.25 -0.69; Zn -0.95 1.10 1.53; O -0.23 2.65 0.51; O 0.13 0.05 2.80; O -2.36 0.49 -1.57; O 2.66 0.14 1.49; O -0.34 -2.24 -2.07; O 0.63 0.61 -3.03; O 1.20 -2.86 1.36; O -2.98 -1.36 0.84"}, "cell's_gap_eV": {"r²SCAN": 1.37, "HSE06": 2.51, "DD-PBE0": 3.5, "HISS": 3.43, "HSE06, relaxed": 2.55}, "calculated_static_permittivity_in_the_correction": 11.5, "charges": [{"charge": "+1", "starting_structures": "25", "hydrogen_is": "H on metal", "hydrogen": [{"nearest_O_Å": 2.773, "its_metals": "Zn at 1.65 Å (3 O), In at 1.90 Å (4 O)", "Bader_charge_e": -0.44}], "from_the_chosen_site_Å": 0.36, "film's_change": {"furthest_move": "Zn by 0.47 Å", "bonds_broken": "1 Zn–O", "bonds_made": "1 Zn–O"}, "atoms_within_3.5_Å_xyz": "H 0.00 0.00 0.00; Zn 1.02 -0.69 1.10; In -1.53 -0.96 -0.58; Zn 0.75 2.11 -1.19; Zn -1.11 1.64 1.87; O 0.05 0.40 2.74; O -2.23 0.85 -1.41; O -0.34 -1.88 -2.04; O -0.24 2.80 0.49; O 2.48 0.52 1.40; O 1.18 -2.47 1.46; O 0.59 1.01 -2.91; O -3.00 -1.01 0.93; Zn 0.88 -0.84 -3.25", "H's_wavenumbers_cm⁻¹": [1566, 930, 550], "formation_energy_eV": {"r²SCAN": 2.97, "HSE06": 3.01, "DD-PBE0": 3.45, "HISS": 3.58, "HSE06, relaxed": 3.03}, "of_which_the_images'_correction_in_r²SCAN_eV": 0.14, "a_lower_form_one_hop_away": {"hop": "from H on metal to a hydroxyl", "barrier_in_r²SCAN_eV": 0.93, "formation_energy_eV": {"r²SCAN": 2.27, "HSE06": 2.24, "DD-PBE0": 2.7, "HISS": 2.96, "HSE06, relaxed": 2.27}}, "to_add_for_a_free_energy_eV": {"for its O, against 0.2 bar of O₂": {"100 °C": -0.39}, "for its H, against 0.05 bar of H₂": {"100 °C": 0.3, "250 °C": 0.42}, "note": "Those two gases can't be in equilibrium together. In H₂, water sets a far lower potential for O, which wasn't calculated."}}, {"charge": "0", "starting_structures": "8, of which 4 gave electrons to the conduction band", "hydrogen_is": "H on metal", "hydrogen": [{"nearest_O_Å": 2.71, "its_metals": "Zn at 1.69 Å (3 O), Zn at 1.74 Å (4 O), In at 2.42 Å (4 O)", "Bader_charge_e": -0.43}], "trapped_electrons": {"of_the_highest_filled_level": "In with 4 O has 27% (and gains 0.49 e), Zn with 3 O has 6% (and gains 0.16 e)", "closest_of_those_metals": "In–Zn at 2.84 Å, against 3.25 in the perfect film"}, "from_the_chosen_site_Å": 0.82, "film's_change": {"furthest_move": "Zn by 0.65 Å", "move_over_0.5_Å": "1 Zn", "bonds_broken": "2 Zn–O", "bonds_made": "2 Zn–O"}, "trapped_electrons'_Kohn–Sham_level_eV": {"r²SCAN": 0.15, "HSE06": -0.36, "DD-PBE0": -1.21, "HISS": -0.84, "HSE06, relaxed": -0.47}, "formation_energy_eV": {"r²SCAN": 3.55, "HSE06": 3.48, "DD-PBE0": 3.55, "HISS": 3.87, "HSE06, relaxed": 3.46}}, {"charge": "−1", "starting_structures": "73, of which 39 gave electrons to the conduction band, 6 went to another place or bonding and 1 trapped their charge elsewhere in the film", "hydrogen_is": "H on metal", "hydrogen": [{"nearest_O_Å": 2.575, "its_metals": "Zn at 1.64 Å (4 O), Zn at 1.79 Å (3 O)", "Bader_charge_e": -0.44}], "trapped_electrons": {"of_the_highest_filled_level": "In with 4 O has 26% (and gains 0.87 e), Zn with 3 O has 7% (and gains 0.21 e)", "closest_of_those_metals": "In–Zn at 2.66 Å, against 3.25 in the perfect film"}, "from_the_chosen_site_Å": 1.21, "film's_change": {"furthest_move": "Zn by 0.66 Å", "move_over_0.5_Å": "1 Zn", "bonds_broken": "2 Zn–O", "bonds_made": "2 Zn–O"}, "atoms_within_3.5_Å_xyz": "H 0.00 0.00 0.00; Zn -0.22 1.48 -0.69; Zn 0.02 -1.01 1.47; O 1.59 0.04 2.03; In -2.25 -1.34 0.13; O -0.42 0.58 -2.63; O 1.68 2.11 -0.66; Zn 2.60 0.92 0.71; O -1.35 2.43 1.12; O -1.33 -2.27 -1.62; Zn -0.14 -1.27 -2.82; O -3.12 0.42 -0.81; O -0.97 0.02 3.28; O 0.24 -2.81 2.03; Zn -2.19 1.20 2.41", "H's_wavenumbers_cm⁻¹": [1506, 744, 554], "trapped_electrons'_Kohn–Sham_level_eV": {"r²SCAN": 0.37, "HSE06": -0.09, "DD-PBE0": -0.91, "HISS": -0.46, "HSE06, relaxed": -0.33}, "formation_energy_eV": {"r²SCAN": 4.1, "HSE06": 3.75, "DD-PBE0": 3.42, "HISS": 3.85, "HSE06, relaxed": 3.69}, "of_which_the_images'_correction_in_r²SCAN_eV": 0.1, "to_add_for_a_free_energy_eV": {"for its O, against 0.2 bar of O₂": {"100 °C": -0.39}, "for its H, against 0.05 bar of H₂": {"100 °C": 0.29}, "note": "Those two gases can't be in equilibrium together. In H₂, water sets a far lower potential for O, which wasn't calculated."}}], "level_(+1/−1)_from_the_conduction_edge_eV": {"r²SCAN": 0.57, "HSE06": 0.37, "DD-PBE0": -0.02, "HISS": 0.13, "HSE06, relaxed": 0.33}, "that_level_with_the_lower_forms_one_hop_away_eV": {"r²SCAN": 0.91, "HSE06": 0.76, "DD-PBE0": 0.36, "HISS": 0.45, "HSE06, relaxed": 0.71}, "stable_charge_at_the_conduction_edge,_before_any_hop": {"r²SCAN": "+1", "HSE06": "+1", "DD-PBE0": "−1", "HISS": "+1", "HSE06, relaxed": "+1"}, "those_methods_agree_on_it": false, "formation_energy_of_this_site's_vacancy_with_no_H,_before_any_settling_elsewhere,_by_charge_eV": {"+2": {"r²SCAN": 3.1, "HSE06": 3.49, "DD-PBE0": 4.42, "HISS": 4.69, "HSE06, relaxed": 3.52}, "0": {"r²SCAN": 2.9, "HSE06": 2.65, "DD-PBE0": 2.71, "HISS": 3.01, "HSE06, relaxed": 2.65}}, "energy_of_filling_it_from_H₂,_for_each_H,_with_electrons_at_the_conduction_edge_eV": {"from charge 0 to +1": {"r²SCAN": 0.07, "HSE06": 0.36, "DD-PBE0": 0.75, "HISS": 0.57, "HSE06, relaxed": 0.38}, "from charge +2 to +1": {"r²SCAN": -0.13, "HSE06": -0.48, "DD-PBE0": -0.97, "HISS": -1.11, "HSE06, relaxed": -0.5}}, "notes": ["At charge 0, in r²SCAN, HSE06 and relaxed HSE06, the highest filled level lies over the conduction edge or within 0.6 eV of it, so in a larger cell the band may take its electrons.", "At charge −1, in r²SCAN and HSE06, the highest filled level lies over the conduction edge or within 0.3 eV of it, so in a larger cell the band may take its electrons.", "In DD-PBE0, the other charge is the stable one after that hop."], "note_on_the_runs": "A run of rough relaxations has up to four, with the time of all and the steps of the longest.", "run_times": ["rough r²SCAN relaxations of a search, in our DFT code, 14 runs (162 atoms): 50 to 319 s each on 8 vCPUs (AMD EPYC, Intel Xeon).", "relaxations with a learned potential, and not DFT, 2 runs (162 atoms): 4 to 6 s each on one shared H100.", "rough r²SCAN relaxations of a search, in our DFT code, 25 runs (162 atoms): 72 to 1,805 s each on 4 vCPUs (AMD EPYC, Intel Xeon).", "r²SCAN relaxation and single point, in our DFT code, 5 runs (162 atoms): 199 to 907 s each on 8 vCPUs (AMD EPYC, Intel Xeon).", "single points in HSE06, DD-PBE0, HISS, with the search for lower states, in our DFT code, 2 runs (162 atoms): 47 to 50 s each on one H200.", "HSE06 relaxation and single point, in our DFT code, 2 runs (162 atoms): 20 to 30 s each on one H200.", "r²SCAN force constants by finite differences, in our DFT code, 3 runs (162 atoms): 200 to 571 s each on 8 vCPUs (AMD EPYC, Intel Xeon).", "single points in HSE06, DD-PBE0, HISS, with the search for lower states, in our DFT code, 2 runs (162 atoms): 81 to 96 s each on one H100.", "HSE06 relaxation and single point, in our DFT code, 2 runs (162 atoms): 23 to 43 s each on one H100.", "the molecule O₂ in each method, in our DFT code (2 atoms): 54 s on one H200.", "the molecule H₂ in each method, in our DFT code (2 atoms): 43 s on one H200.", "r²SCAN relaxation and single point, in our DFT code (162 atoms): 12 s on one H200.", "single points in r²SCAN, HSE06, DD-PBE0, HISS, with the search for lower states, in our DFT code (162 atoms): 113 s on one H200.", "single points in HSE06, with the search for lower states, in our DFT code (162 atoms): 34 s on one H200."]}